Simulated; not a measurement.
{"formula": "Zr3Pd4Bi2Sb2", "space_group": "I-42m", "property": "Mössbauer parameters", "of": {"nucleus": "121Sb"}, "method": {"name": "r²SCAN", "program": "dft", "known_error": "In our tests its isomer shifts missed 16 measured ones by 0.5 mm/s on average, and its quadrupole couplings missed 83 measured ones of various elements, three of them Sb's, by 10% in the median."}, "notes": ["The parameters are for atoms at rest. Velocities are for the γ ray of 37.13 keV. The coupling is eQVzz, for the ground level's tabulated quadrupole moment Q of −543 mb (Stone, IAEA, INDC(NDS)-0833, 2021).", "The isomer shift is against InSb, from the density at the nucleus by a straight line that is fitted to the measured shifts of 16 sites. In our tests that line put InSb itself at +0.47 mm/s, and not at zero. How well it ranks similar crystals hasn't been tested.", "Spin–orbit coupling is left out, which can move the gradients at and beside Bi and Sb. In our tests it moved some heavy elements' by next to nothing, and Bi's in Bi₂Se₃ by over half.", "The remaining notes are on the crystal's structure and ground state.", "Without spin–orbit coupling, the gap in r²SCAN of a compound of Pb, Bi or Po can be far wider than the real one, as it is in PbTe and Bi₂Te₃."], "structure": {"cell": {"a": 6.389, "c": 12.739}, "sites": [["Zr", "2a", 0, 0, 0], ["Zr", "4d", 0, 0.5, 0.25], ["Pd", "8i", 0.2383, 0.2383, 0.1331], ["Bi", "4c", 0, 0.5, 0], ["Sb", "4e", 0, 0, 0.2604]], "relaxed_in": "r²SCAN", "starting_structure": "a calculated one from the Open Quantum Materials Database"}, "values": {"sites": {"Sb": {"isomer_shift_mm_per_s": 1.74, "quadrupole_coupling_mm_per_s": 3.42, "Vzz_1e21_V_per_m2": -7.81, "asymmetry": 0.11, "Vzz_axis": "at right angles to c"}}}, "ground_state": {"method": "r²SCAN", "program": "dft", "energy_above_hull_meV_per_atom": 0, "magnetic_order": "none"}, "notes_on_the_results": {"notes": ["By Löwdin's projections, Sb's valence shell holds 1.57 s and 3.72 p electrons, of which the p orbital along the axis of Vzz holds 1.29 electrons, and the two across it 1.21 each on average. These counts move charge from anions to cations, so they compare only between sites with like neighbours, and to about 0.03 electron. In our tests an imbalance of under 0.2 electron followed the gradient poorly. In a few test crystals an s electron was worth about −19 mm/s of shift, and a p electron +1."]}, "run_times": {"this_property": ["r²SCAN single point with electric field gradients (11 atoms, 147 k-points): 16 s on 4 vCPUs (AMD EPYC).", "r²SCAN single point (11 atoms, 147 k-points): 22 s on 4 vCPUs (AMD EPYC).", "Together these used 2.5 vCPU-minutes."]}}